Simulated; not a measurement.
{"fragment": "IrCp", "formula": "IrC5H5", "abbreviations": {"Cp": "cyclopentadienyl, C5H5"}, "face": "IrAl(110)", "about": "Part of a network of reactions for the thermal atomic layer deposition of IrAl on itself. The slab was cut from the crystal at rev-vdW-DF2's lattice (a = 3.006 Å), and is 6.5 Å thick, with its lowest 50% of atoms held and Al and Ir outermost. In rev-vdW-DF2 it had the lowest surface energy, by only 1 to 3%, of 8 endings of 5 low-index faces that aren't polar, each in its smallest cell, at chemical potentials midway between those of the film's equilibria with its two neighbouring solids. In rev-vdW-DF2's tests of this slab with Cl, CO and an adatom, a finer k-mesh than the energies' moved an energy of adsorption by up to 0.04 eV (2.2%), a wider cell (where the site was the same) by 0.02 eV (1.0%), and more held layers by 0.08 eV (4.1%), where the percentages are of those energies' mean size.", "method": "Plane-wave PAW DFT. rev-vdW-DF2 made the structures and vibrations, from starts that learned potentials proposed, and r²SCAN+rVV10, optB88-vdW and RPBE are single points on those structures. optB88-vdW is close kin to rev-vdW-DF2, so their agreement shows little, and RPBE has no dispersion, so it binds large fragments too weakly. A star marks what is adsorbed. Each fragment is alone in its cell on a clean face, where a film that grows is crowded and rough. Energies are electronic, with no zero-point energy unless they say so. The slab is Al32Ir32, with its lowest 32 atoms held, in a cell of 1.02 nm² by 25 Å, with a dipole correction. Its k-mesh is 2×2 shifted for structures and 3×3 for energies, which are extrapolated from a Gaussian smearing of 0.2 eV. Each energy had a search for lower electronic states. rev-vdW-DF2's also tested for a magnet, and the other methods have spin only where it found one. Free molecules and solids were relaxed in rev-vdW-DF2 too, in cells and meshes of their own, and each method has one cutoff for them and the slab. Atoms count as bonded within 1.22 times the sum of their covalent radii plus 0.1 Å, and hollows of different stacking aren't told apart. Wavenumbers are with the slab held still, so by the reduced mass the stretch of a bond to one of its atoms is too low, by up to about half where that atom is much the lighter.", "search": "The learned potential PET-MAD relaxed 112 starts, which were made by docking it at random sites. It then tried 96 changes to the lowest. Another learned potential relaxed 144 more starts. DFT relaxed 5 of the proposed structures.", "known_errors": ["Against 9 binding energies of H, O and small molecules on Ru, Rh and Ir, derived from measurements, the mean absolute error was 0.33 eV (29% of the mean size) in rev-vdW-DF2, 0.49 (43%) in r²SCAN+rVV10, 0.33 (29%) in optB88-vdW and 0.29 (25%) in RPBE. In rev-vdW-DF2, all of them were too strong. RPBE's error is mostly that of NH₃ and two alkanes, which it binds too weakly or not at all. In rev-vdW-DF2, 7 differences between them of over 0.2 eV (0.61 on average) were 25% off, and 100% had the right sign. So rev-vdW-DF2 missed our pass mark (0.2 eV and 25%, with differences under 50% off and 85% right in sign). Trends between faces are barely tested. No measured case had a halogen, a precursor or a large ligand, or was on Mo or a compound.", "In all 26 whole reactions that were checked against tabulated enthalpies (of metal halides, carbonyls and RuO₄), all four methods put the way from the gaseous precursor to the film too far uphill, by a mean 1.6 to 1.9 eV a molecule (47% to 57% of the mean size). Their spread doesn't show this error, and how it's shared among the steps is unknown.", "A random 75 early fragments were searched again, about three times as hard and from another seed. In rev-vdW-DF2 that found a state over 0.1 eV lower (3% of a mean formation energy) in 6 of them, by at most 0.8 eV. The larger ones among them had had about 50 to 65 starts on PET-MAD, where later ones have 112."], "formation_energy_eV": {"reaction": "Ir(solid) + 5 CH4(g) → Ir(Cp)* + 7.5 H2(g)", "rev-vdW-DF2": 5.41, "r²SCAN+rVV10": 5.96, "optB88-vdW": 5.34, "RPBE": 6.5, "range": "1.16 eV, 20% of their mean size (0.62 eV without RPBE)", "signs": "agree"}, "in_rev-vdW-DF2": {"bonded": "Ir to 2 Al and 2 Ir", "bonds_to_the_slab_Å": {"Ir1–Al(s)": [2.41, 2.42], "Ir1–Ir(s)": [2.73, 2.75]}, "own_bonds_Å": {"Ir1–C2": 2.22, "Ir1–C4": 2.22, "C2–C4": 1.45, "Ir1–C6": 2.25, "C4–C6": 1.43, "Ir1–C8": 2.27, "C6–C8": 1.43, "Ir1–C10": 2.24, "C2–C10": 1.44, "C8–C10": 1.44}, "bader_charge_e": -0.78, "bader_charges_e": {"Ir1": -0.75, "C2": -0.09, "C4": -0.09, "C6": -0.08, "C8": -0.08, "C10": -0.08}, "work_function_eV": {"clean": 5.22, "with_it": 4.34}, "d_band_centre_of_the_bonded_atoms_when_clean_eV": -1.69, "largest_move_of_a_slab_atom_Å": 0.26, "wavenumbers_cm-1": "31 44 49 70 114 119 282 304 317 544 549 793 799 800 805 808 869 877 979 986 1034 1036 1092 1240 1320 1326 1390 1398 3140 3141 3152 3157 3163", "poses_and_their_eV_above_it_on_the_structures_mesh": [["Ir to 2 Al and 2 Ir", 0.0], ["Ir to 2 Al and 2 Ir", 0.07], ["Ir to 2 Al and 2 Ir; C to 1 Ir (×2)", 0.46]], "structure_Å": "Ir1 0.00 0.00 1.62; C2 0.07 -1.19 3.49; H3 0.13 -2.27 3.50; C4 -1.14 -0.40 3.48; H5 -2.15 -0.80 3.48; C6 -0.77 0.98 3.49; H7 -1.46 1.83 3.48; C8 0.66 1.06 3.51; H9 1.25 1.98 3.51; C10 1.18 -0.28 3.50; H11 2.23 -0.55 3.51; Al(s) 1.01 1.46 -0.03; Al(s) -1.02 -1.42 -0.04; Ir(s) 1.69 -1.18 -0.18; Ir(s) -1.69 1.21 -0.18"}, "run_times": ["a search for a fragment's poses with the learned potential PET-MAD (75 atoms): 428 s on 16 vCPUs (Intel Xeon).", "relaxations with a learned potential, and not DFT (75 atoms): 17 s on one shared H100.", "rev-vdW-DF2 relaxation of a slab, 6 runs (64 to 75 atoms): 18 to 326 s each on 16 vCPUs (AMD EPYC, Intel Xeon).", "rev-vdW-DF2 single point on a slab, with a search for lower electronic states, 3 runs (64 to 75 atoms): 13 to 160 s each on 16 vCPUs (AMD EPYC).", "r²SCAN+rVV10 single point on a slab, with a search for lower electronic states, 2 runs (64 to 75 atoms): 79 to 117 s each on 16 vCPUs (AMD EPYC).", "optB88-vdW single point on a slab, with a search for lower electronic states, 2 runs (64 to 75 atoms): 30 to 62 s each on 16 vCPUs (AMD EPYC, Intel Xeon).", "RPBE single point on a slab, with a search for lower electronic states, 2 runs (64 to 75 atoms): 19 to 77 s each on 16 vCPUs (AMD EPYC, Intel Xeon).", "rev-vdW-DF2 force constants of an adsorbate by finite differences in the DFT code, 2 runs (75 atoms): 661 to 985 s each on 16 vCPUs (Intel Xeon)."]}